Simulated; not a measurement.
{"formula": "Ba5Nd8Mn4O21", "space_group": "I4/m", "property": "band gap", "method": {"name": "HSE06, without phonons or spin–orbit coupling", "program": "our DFT code", "known_error": "In our tests on eight chalcogenides of divalent manganese, HSE06 missed the measured gap by 0.3 eV on average, and was about 1 eV too narrow in the one oxide."}, "notes": ["Whether the gap is direct is judged in the zone of the magnetic cell, which is twice as large as the crystal's primitive cell and folds its bands.", "Real 4f levels can lie within the gap, and absorb light below it.", "Excitations within a partly filled d shell can absorb light far below this gap.", "The remaining notes are on the crystal's structure and ground state.", "Nd is calculated as trivalent, with its 4f electrons held in the core, so their moment and levels are left out. Its PAW file is pslibrary's, regenerated with an added f projector that was set by agreement with VASP.", "r²SCAN+U can choose the wrong magnetic order, or give one to a crystal that really has none."], "caution": "The crystal's structure or ground state is in some doubt; see the notes after the results.", "values": {"band_gap_eV": 3.08, "gap_type": "direct", "least_direct_gap_eV": 3.08, "sizes_of_the_largest_moments_within_atomic_spheres_μB": {"Mn": 4.0}}, "structure": {"cell": {"a": 14.272, "c": 5.908}, "sites": [["Ba", "2a", 0, 0, 0], ["Ba", "8h", 0.1357, 0.469, 0], ["Nd", "8h", 0.1681, 0.7531, 0], ["Nd", "8h", 0.3562, 0.5887, 0], ["Mn", "8h", 0.0405, 0.253, 0], ["O", "2b", 0, 0, 0.5], ["O", "8h", 0.0316, 0.6229, 0], ["O", "16i", 0.0458, 0.8207, 0.2469], ["O", "16i", 0.1469, 0.2608, 0.2448]], "relaxed_in": "r²SCAN+U (U = 1.7 eV on Mn)", "starting_structure": "a measured one from the Crystallography Open Database"}, "ground_state": {"method": "r²SCAN+U", "program": "our DFT code", "energy_above_hull_meV_per_atom": 0, "band_gap_eV": 2.17, "magnetic_order_without_4f_moments": "antiferromagnetic"}, "notes_on_the_results": {"notes": ["The remaining notes are on the crystal's structure and ground state.", "The lowest calculated mixture of competing phases rests on the fitted energy of Mn, with which that metal's compounds are usually off by 0.1 eV for each of its atoms, and seldom by over 0.3. Alloys and other metal-rich compounds of Mn are left out in r²SCAN+U, and one of them might lower the mixture."]}, "run_times": {"this_property": ["Our DFT code, HSE06 single point with band energies (76 atoms, 6 k-points, bands at 3 k-points, spin-polarised): 2.1 h on 32 vCPUs (AMD EPYC)."]}}